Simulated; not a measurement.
{"formula": "Hf2TeS6", "space_group": "C2/m", "property": "point defect", "of": {"defect": "Pm on Te's site"}, "method": {"name": "HSE06 supercell at one k-point, with the atoms held where r²SCAN+rVV10 left them after a search in PBEsol, and corrected for its size, with the 4f electrons of Pm held in the core, as many as Pm³⁺ has", "program": "VASP 6.6.1, with our DFT code for the band gap and the permittivities, and pydefect 0.10.1 for the correction", "known_error": "This sort of defect wasn't checked systematically, but donors' levels deeper than 0.1 eV were 0.3 eV from measured ones on average, and anion vacancies' 0.5 eV; any level at which the 4f shell of Pm gains or loses an electron is missing, and so is any charge that needs one."}, "notes": ["Charges from +1 to −1 were calculated, in a supercell of 54 atoms whose images lie 11.0 Å apart. There, at one mean-value k-point, away from Γ, VASP relaxed ten defect structures with PBEsol, and then, with r²SCAN+rVV10, the best at each charge that the defect held. A relaxation stops, often at its first step in the second functional, once it is predicted to gain under 4 meV more in the first or 8 meV in the second, and that gain is counted. One that runs out of steps may have up to 50 meV left. The size correction (after Kumagai and Oba) uses a static permittivity of 5 to 137 by axis.", "The 4f electrons of Pm are held in the core, so any band edge, level or trapping that they would bring is left out.", "This Pm has no valence electron left to give once the defect's charge is −1, so at +1 the further holes are on the host's atoms. Only the nearest neighbours are listed, so longer bonds may be left out.", "The remaining notes are on the crystal's structure and ground state.", "The gap in r²SCAN+rVV10 is typically 20 to 30% too narrow, by our tests."], "caution": "Some of these results are doubtful; see the notes after them.", "structure": {"cell": {"a": 16.123, "b": 3.676, "c": 7.354, "beta": 102.36}, "sites": [["Hf", "4i", 0.3307, 0, 0.6625], ["Te", "2a", 0, 0, 0], ["S", "4i", 0.1673, 0, 0.0951], ["S", "4i", 0.1698, 0, 0.5785], ["S", "4i", 0.4932, 0, 0.7389]], "relaxed_in": "r²SCAN+rVV10", "starting_structure": "a calculated one from the Alexandria database"}, "values": {"host_band_gap_eV": 1.75, "stable_charges": null, "transition_levels": [{"charges": "+1/-1", "above_valence_band_eV": null, "below_conduction_band_eV": null}]}, "ground_state": {"method": "r²SCAN+rVV10", "program": "our DFT code", "energy_above_hull_meV_per_atom": 71, "magnetic_order": "none"}, "notes_on_the_results": {"notes": ["VASP then ran HSE06 on two of the defect's structures and on the perfect cell, with the atoms held. Those are the states that were stable in r²SCAN or might become so, and the hybrid hasn't tested any other charge. The valence-band top is the perfect cell's highest level, moved by r²SCAN's step from its k-point to the true top, and the gap of 1.8 eV is HSE06's by our DFT code. These values leave out spin–orbit coupling, which hardly changes the ground state's gap.", "As the Fermi level rises through the gap, the defect's charge seems to go from +1 to −1. (+1/−1) isn't settled: at a charge of 0, the search for a trapped hole found only one that has at most a quarter of its orbital on any one atom, and whose depth this method can't give. Whatever that state's energy, the charges +1 and −1 cross 0.43 eV above the valence-band top and 1.33 eV below the conduction-band bottom, so the acceptor level is at least that deep. The charge of +1 may not be stable at all, since the state at a charge of 0 may lie lower.", "Counting from the valence-band top, the study from r²SCAN+rVV10's energies, in the same gap, has (+1/−1) unsettled at 0.27 eV.", "At a charge of −1, it has 6 S at 2.76 Å, where Te had 6 S at 2.64 Å. At a charge of +1, it has 7 S at 2.71 to 3.18 Å, where Te had 6 S at 2.64 Å, and lies 1.3 Å off the site, and 2 S atoms have moved 0.8 Å towards the defect's site, and two S have formed a bond of 2.09 Å."]}, "run_times": {"this_property": ["Our DFT code, r²SCAN single point, 2 runs (9 atoms): 9 s (36 k-points) and 13 s (200 k-points) on 4 vCPUs (AMD EPYC).", "Our DFT code, r²SCAN single point with band energies, 3 runs (9 atoms, 36 k-points): from 11 s (bands at 25 k-points) to 22 s (bands at 110 k-points) on 4 vCPUs (AMD EPYC), summing to 48 s.", "Our DFT code, HSE06 single point with band energies (9 atoms, 80 k-points, bands at 4 k-points): 97 s on 16 vCPUs (AMD EPYC).", "Our DFT code, r²SCAN single point with band energies (9 atoms, 96 k-points, bands at 4 k-points): 18 s on 4 vCPUs (Intel Xeon).", "Our DFT code, r²SCAN DFPT Γ-point phonons, permittivity and Born charges with their ground state (9 atoms, 80 k-points, further k-points of its own for the field's response): 38 s on 16 vCPUs (AMD EPYC).", "Our DFT code, r²SCAN DFPT Γ-point phonons with their ground state (9 atoms, 288 k-points): 74 s on 16 vCPUs (Intel Xeon).", "pydefect, finite-size charge corrections, 17 runs: 2 to 5 s each on 4 vCPUs (AMD EPYC), summing to 57 s.", "Its runs, timed or not, include those on the perfect crystal, and the semilocal search for the defect's structures."]}}